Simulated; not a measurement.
{"fragment": "CO", "formula": "CO", "face": "ScSi(010)", "about": "Part of a network of reactions for the thermal atomic layer deposition of ScSi on itself. The slab was cut from the crystal at rev-vdW-DF2's lattice (a = 3.975, b = 9.870, c = 3.658 Å), and is 7.6 Å thick, with its lowest 50% of atoms held and Sc and Si outermost. In rev-vdW-DF2 it had the lowest surface energy of 26 endings of 9 low-index faces that aren't polar, each in its smallest cell, at chemical potentials midway between those of the film's equilibria with its two neighbouring solids. In rev-vdW-DF2's tests of this slab with Cl, CO and an adatom, a finer k-mesh than the energies' moved an energy of adsorption by up to 0.01 eV (0.6%), a wider cell (where the site was the same) by 0.007 eV (0.3%), and more held layers by 0.02 eV (1.1%), where the percentages are of those energies' mean size. Its low work function can bring the program's warning of density in the vacuum, but 7.5 Å more vacuum moved the energies of HN(CH₃)₂, CH₃ and Br by at most 0.001 eV (0.1% of their binding).", "method": "Plane-wave PAW DFT. rev-vdW-DF2 made the structures and vibrations, from starts that learned potentials proposed, and r²SCAN+rVV10, optB88-vdW and RPBE are single points on those structures. optB88-vdW is close kin to rev-vdW-DF2, so their agreement shows little, and RPBE has no dispersion, so it binds large fragments too weakly. A star marks what is adsorbed. Each fragment is alone in its cell on a clean face, where a film that grows is crowded and rough. Energies are electronic, with no zero-point energy unless they say so. The slab is Sc32Si32, with its lowest 32 atoms held, in a cell of 1.16 nm² by 22.5 Å, with a dipole correction. Its k-mesh is 2×2 shifted for structures and 3×3 for energies, which are extrapolated from a Gaussian smearing of 0.2 eV. Each energy had a search for lower electronic states. rev-vdW-DF2's also tested for a magnet, and the other methods have spin only where it found one. Free molecules and solids were relaxed in rev-vdW-DF2 too, in cells and meshes of their own, and each method has one cutoff for them and the slab. Atoms count as bonded within 1.22 times the sum of their covalent radii plus 0.1 Å, and hollows of different stacking aren't told apart. Wavenumbers are with the slab held still, so by the reduced mass the stretch of a bond to one of its atoms is too low, by up to about half where that atom is much the lighter.", "search": "The learned potential PET-MAD relaxed 40 starts, which were made by docking it at random sites. It then tried 16 changes to the lowest. Another learned potential relaxed 48 more starts. DFT relaxed 5 of the proposed structures.", "known_errors": ["Against 9 binding energies of H, O and small molecules on Ru, Rh and Ir, derived from measurements, the mean absolute error was 0.33 eV (29% of the mean size) in rev-vdW-DF2, 0.49 (43%) in r²SCAN+rVV10, 0.33 (29%) in optB88-vdW and 0.29 (25%) in RPBE. In rev-vdW-DF2, all of them were too strong. RPBE's error is mostly that of NH₃ and two alkanes, which it binds too weakly or not at all. In rev-vdW-DF2, 7 differences between them of over 0.2 eV (0.61 on average) were 25% off, and 100% had the right sign. So rev-vdW-DF2 missed our pass mark (0.2 eV and 25%, with differences under 50% off and 85% right in sign). Trends between faces are barely tested. No measured case had a halogen, a precursor or a large ligand, or was on Mo or a compound.", "A random 75 early fragments were searched again, about three times as hard and from another seed. In rev-vdW-DF2 that found a state over 0.1 eV lower (3% of a mean formation energy) in 6 of them, by at most 0.8 eV. The larger ones among them had had about 50 to 65 starts on PET-MAD, where later ones have 112."], "adsorption_energy_eV": {"reaction": "CO(g) → CO*", "rev-vdW-DF2": -1.67, "r²SCAN+rVV10": -1.74, "optB88-vdW": -1.69, "RPBE": -1.16, "range": "0.58 eV, 37% of their mean size (0.07 eV without RPBE)", "signs": "agree"}, "formation_energy_eV": {"reaction": "CH4(g) + H2O(g) → CO* + 3 H2(g)", "rev-vdW-DF2": 1.08, "r²SCAN+rVV10": 1.33, "optB88-vdW": 0.94, "RPBE": 1.56, "range": "0.62 eV, 51% of their mean size (0.39 eV without RPBE)", "signs": "agree"}, "desorption": {"about": "Whole, by detailed balance with an ideal gas, assuming that every collision sticks with no barrier, on 15 sites a nm². It may react sooner. The adsorbate's atoms vibrate harmonically on a rigid slab, with imaginary modes and those under 50 cm⁻¹ raised to that, which understates the entropy of what is loosely bound.", "°C": [200, 300, 400], "rev-vdW-DF2_zero_point_change_on_adsorbing_eV": 0.05, "free_energy_of_adsorption_at_10_Pa_eV": {"rev-vdW-DF2": [-0.49, -0.25, -0.01], "r²SCAN+rVV10": [-0.56, -0.32, -0.08], "optB88-vdW": [-0.51, -0.27, -0.03], "RPBE": [0.02, 0.26, 0.5]}, "log10_rate_constant_per_s": {"rev-vdW-DF2": [-1.0, 1.9, 4.0], "r²SCAN+rVV10": [-1.8, 1.3, 3.5], "optB88-vdW": [-1.3, 1.8, 3.9], "RPBE": [4.4, 6.4, 7.8], "range": [6.2, 5.1, 4.3], "range_without_RPBE": [0.8, 0.6, 0.5]}}, "in_rev-vdW-DF2": {"bonded": "C to 2 Sc; O to 1 Sc", "bonds_to_the_slab_Å": {"C1–Sc(s)": [2.16, 2.4], "O2–Sc(s)": [2.16]}, "own_bonds_Å": {"C1–O2": 1.24}, "bader_charge_e": -1.01, "bader_charges_e": {"C1": 0.2, "O2": -1.21}, "work_function_eV": {"clean": 2.93, "with_it": 3.39}, "d_band_centre_of_the_bonded_atoms_when_clean_eV": 1.37, "largest_move_of_a_slab_atom_Å": 0.18, "wavenumbers_cm-1": "84 237 306 348 484 1449", "poses_and_their_eV_above_it_on_the_structures_mesh": [["C to 2 Sc; O to 1 Sc", 0.0], ["C to 4 Sc and 1 Si; O to 2 Sc", 0.12], ["C to 2 Sc; O to 1 Sc", 0.27], ["C to 4 Sc and 1 Si; O to 2 Sc", 0.52], ["C to 3 Sc and 1 Si; O to 2 Sc", 0.52]], "structure_Å": "C1 0.00 0.00 1.42; O2 -0.78 0.71 2.07; Sc(s) -1.49 1.37 0.14; Sc(s) 1.27 -1.17 0.12"}, "run_times": ["a search for a fragment's poses with the learned potential PET-MAD (66 atoms): 162 s on 16 vCPUs (Intel Xeon).", "relaxations with a learned potential, and not DFT (66 atoms): 6 s on one shared H100.", "rev-vdW-DF2 relaxation of a slab, 6 runs (64 to 66 atoms): 35 to 75 s each on 16 vCPUs (AMD EPYC, Intel Xeon).", "rev-vdW-DF2 single point on a slab, with a search for lower electronic states, 3 runs (64 to 66 atoms): 38 to 219 s each on 16 vCPUs (AMD EPYC, Intel Xeon).", "r²SCAN+rVV10 single point on a slab, with a search for lower electronic states, 2 runs (64 to 66 atoms): 79 to 267 s each on 16 vCPUs (AMD EPYC, Intel Xeon).", "optB88-vdW single point on a slab, with a search for lower electronic states, 2 runs (64 to 66 atoms): 39 to 47 s each on 16 vCPUs (AMD EPYC).", "RPBE single point on a slab, with a search for lower electronic states, 2 runs (64 to 66 atoms): 48 to 60 s each on 16 vCPUs (AMD EPYC, Intel Xeon).", "rev-vdW-DF2 force constants of an adsorbate by finite differences in the DFT code (66 atoms): 252 s on 16 vCPUs (Intel Xeon)."]}